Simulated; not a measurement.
{"step": "Sc(CH3CH(CH2)CH3)Br2* → ScBr2* + CH3CH(CH2)CH3*", "abbreviations": {"CH3CH(CH2)CH3": "isobutyl, C4H9"}, "face": "Al₃Sc(111)", "about": "Part of a network of reactions for the thermal atomic layer deposition of Al3Sc on itself. The slab was cut from the crystal at rev-vdW-DF2's lattice (a = 4.094 Å), and is 7.3 Å thick, with its lowest 50% of atoms held and Al and Sc outermost. In rev-vdW-DF2 it had the lowest surface energy of 9 endings of 5 low-index faces that aren't polar, each in its smallest cell, at chemical potentials midway between those of the film's equilibria with its two neighbouring solids. In rev-vdW-DF2's tests of this slab with Cl, CO and an adatom, a finer k-mesh than the energies' moved an energy of adsorption by up to 0.03 eV (2.3%), a wider cell (where the site was the same) by 0.04 eV (2.8%), and more held layers by 0.11 eV (7.6%), where the percentages are of those energies' mean size.", "method": "Plane-wave PAW DFT in our DFT code. rev-vdW-DF2 made the structures and vibrations, from starts that learned potentials proposed, and r²SCAN+rVV10, optB88-vdW and RPBE are single points on those structures. optB88-vdW is close kin to rev-vdW-DF2, so their agreement shows little, and RPBE has no dispersion, so it binds large fragments too weakly. A star marks what is adsorbed. Each fragment is alone in its cell on a clean face, where a film that grows is crowded and rough. Energies are electronic, with no zero-point energy unless they say so. The slab is Al48Sc16, with its lowest 32 atoms held, in a cell of 1.16 nm² by 25 Å, with a dipole correction. Its k-mesh is 2×2 shifted for structures and 3×3 shifted for energies, which are extrapolated from a Gaussian smearing of 0.2 eV. Each energy had a search for lower electronic states. rev-vdW-DF2's also tested for a magnet, and the other methods have spin only where it found one. Wavenumbers are with the slab held still, so by the reduced mass the stretch of a bond to one of its atoms is too low, by up to about half where that atom is much the lighter. Reactants and products are each at their lowest found, and apart, from runs that aren't among those timed here. Atoms count as bonded within 1.22 times the sum of their covalent radii plus 0.1 Å, and hollows of different stacking aren't told apart.", "search": "The learned potential PET-MAD began 18 scans and 40 guesses with the bonds half made, and refined the lowest, which it also tried at 24 other places. Another learned potential climbed from 32 copies of the lowest tops. DFT tried 4 of the lowest paths, and a lower one may exist. Moves between sites and conformers are taken to be faster than the step. One calculator jumped between all these structures, which is the likely cause of any warning on its trajectory's energy.", "known_errors": ["Against 15 barriers of small molecules on Ru, Rh, Ir and NiAl, derived from measurements (three are those of functionals that match molecular beams, one of them RPBE), the mean absolute error was 0.41 eV (46% of the mean size) in rev-vdW-DF2, 0.50 (55%) in r²SCAN+rVV10, 0.35 (39%) in optB88-vdW and 0.16 (18%) in RPBE. On average rev-vdW-DF2 put the 7 from the gas 0.56 eV (77%) too low, the 5 splittings on the surface 0.29 eV (31%) too low and the 3 recombinations 0.28 eV (22%) too high. In rev-vdW-DF2, 29 differences between them of over 0.2 eV (0.87 on average) were 58% off, and 86% had the right sign. So rev-vdW-DF2 missed our pass mark (0.2 eV and 25%, with differences under 50% off and 85% right in sign). RPBE met it. Trends between faces are barely tested. No measured case had a halogen, a precursor or a large ligand, or was on Mo or a silicide.", "In all 26 whole reactions that were checked against tabulated enthalpies (of metal halides, carbonyls and RuO₄), all four methods put the way from the gaseous precursor to the film too far uphill, by a mean 1.6 to 1.9 eV a molecule (47% to 57% of the mean size). Their spread doesn't show this error, and how it's shared among the steps is unknown.", "A random 162 steps were searched again on PET-MAD alone, about three times as hard and from another seed. In rev-vdW-DF2 its top was over 0.1 eV lower (about 14% of a typical barrier) in 24, and that much higher in 11. Only 10 of the lower ones were converged saddles that lead to the products, and those were at most 0.5 eV lower.", "As a test of the program alone, VASP made r²SCAN+rVV10 single points on the same structures for 1099 steps of smaller fragments without spin. Its barriers differed from our DFT code's by a mean 0.004 eV (0.6% of their mean size), and by at most 0.03."], "outcome": "The top is a saddle that was converged on DFT's forces, with a negative curvature along its mode. DFT relaxations from its two sides gave the structures before and after it. Those could stop at 0.05 eV/Å, so either may be a shelf and no true minimum.", "top_above_the_reactants_eV": {"r²SCAN+rVV10": 0.38, "optB88-vdW": 0.42, "RPBE": 0.52}, "reaction_energy_eV": {"rev-vdW-DF2": 0.17, "r²SCAN+rVV10": 0.17, "optB88-vdW": 0.23, "RPBE": 0.19, "range": "0.06 eV, 32% of their mean size (0.06 eV without RPBE)", "signs": "agree"}, "rates": {"about": "By transition-state theory, at kT/h over the highest in free energy of the top and the two sides, with no tunnelling, diffusion or count of equivalent paths. Where two fragments meet, a constant is per site, and is to be multiplied by both coverages. The adsorbate's atoms vibrate harmonically on a rigid slab, with imaginary modes and those under 50 cm⁻¹ raised to that, which understates the entropy of what is loosely bound.", "°C": [200, 300, 400], "forward": {"rev-vdW-DF2_zero_point_change_to_the_top_eV": -0.01, "rev-vdW-DF2_prefactor_over_the_top_at_300_°C_per_s": "1.2e+12", "log10_rate_constant_per_s": {"rev-vdW-DF2": [8.4, 9.1, 9.5], "r²SCAN+rVV10": [8.2, 8.9, 9.4], "optB88-vdW": [7.8, 8.5, 9.0], "RPBE": [6.7, 7.6, 8.3], "range": [1.7, 1.5, 1.2], "range_without_RPBE": [0.6, 0.6, 0.5]}}, "backward": {"rev-vdW-DF2_zero_point_change_to_the_top_eV": -0.03, "rev-vdW-DF2_prefactor_over_the_top_at_300_°C_per_s": "1.6e+12", "log10_rate_constant_per_s": {"rev-vdW-DF2": [10.5, 10.8, 11.0], "r²SCAN+rVV10": [10.3, 10.6, 10.9], "optB88-vdW": [10.5, 10.8, 11.0], "RPBE": [9.0, 9.6, 10.0], "range": [1.5, 1.2, 1.0], "range_without_RPBE": [0.2, 0.2, 0.1]}}}, "in_rev-vdW-DF2": {"apart": {"Sc(CH3CH(CH2)CH3)Br2*": "Sc to 3 Al and 1 Sc; Br to 1 Sc (×2); C to 1 Sc; H to 1 Sc", "ScBr2*": "Sc to 3 Al and 2 Sc; Br to 1 Sc (×2)", "CH3CH(CH2)CH3*": "C to 1 Al and 1 Sc; C to 1 Sc; H to 1 Sc"}, "along_the_path": {"before": {"eV_against_the_top_on_the_structures_mesh": -0.2, "parting_Sc1–C13_Å": 2.78, "bonded": "Sc to 3 Al and 1 Sc; Br to 1 Sc (×2); C to 1 Al and 1 Sc; C to 1 Sc; H to 1 Sc"}, "top": {"eV_against_the_top_on_the_structures_mesh": 0.0, "parting_Sc1–C13_Å": 2.91, "bonded": "Sc to 3 Al and 1 Sc; Br to 1 Sc (×2); C to 1 Sc (×2); H to 1 Sc"}, "after": {"eV_against_the_top_on_the_structures_mesh": -0.15, "parting_Sc1–C13_Å": 3.58, "bonded": "Sc to 3 Al and 2 Sc; Br to 1 Sc (×2); C to 1 Al and 1 Sc; C to 1 Sc; H to 1 Sc"}}, "at_the_top": {"bonds_to_the_slab_Å": {"Sc1–Al(s)": [2.73, 2.92, 2.92], "Sc1–Sc(s)": [3.7], "Br2–Sc(s)": [2.84], "Br3–Sc(s)": [2.88], "C4–Sc(s)": [2.48], "C7–Sc(s)": [2.66], "H8–Sc(s)": [2.08]}, "own_bonds_Å": {"Sc1–Br2": 2.6, "Sc1–Br3": 2.59, "C4–C7": 1.53, "C7–H8": 1.15, "C7–C9": 1.53, "C7–C13": 1.53}, "bader_charge_e": -0.67, "bader_charges_e": {"Sc1": 1.44, "Br2": -0.7, "Br3": -0.71, "C4": -0.57, "C7": 0.03, "C9": 0.03, "C13": -0.02}, "work_function_eV": {"clean": 4.43, "with_it": 3.9}, "d_band_centre_of_the_bonded_atoms_when_clean_eV": 1.95, "largest_move_of_a_slab_atom_Å": 0.3, "wavenumbers_cm-1": "59i 34 39 54 68 78 83 85 95 122 164 182 238 242 250 281 324 377 416 499 504 793 871 929 953 1013 1033 1114 1142 1171 1221 1300 1357 1373 1418 1432 1436 1475 1490 2442 2803 2873 2878 2900 2925 2988 2993 3002", "structure_Å": "Sc1 0.00 0.00 2.07; Br2 -0.19 -2.48 2.83; Br3 2.03 1.41 2.83; C4 -4.58 1.09 1.85; H5 -5.56 1.50 2.19; H6 -4.62 0.03 2.17; C7 -3.44 1.82 2.55; H8 -2.74 2.40 1.85; C9 -3.94 2.93 3.49; H10 -4.52 2.49 4.32; H11 -4.58 3.63 2.95; H12 -3.10 3.50 3.91; C13 -2.50 0.85 3.28; H14 -2.31 -0.04 2.64; H15 -1.56 1.37 3.57; H16 -2.95 0.47 4.21; Sc(s) -0.30 -3.09 0.05; Al(s) -0.35 1.88 -0.14; Al(s) 1.20 -0.68 -0.29; Al(s) -1.73 -0.62 -0.20; Sc(s) 2.54 1.82 0.03; Sc(s) -3.25 1.85 -0.10"}}, "run_times": ["a search for a fragment's poses with the learned potential PET-MAD (80 atoms): 831 s on 16 vCPUs (Intel Xeon).", "a search for a step's saddles with the learned potential PET-MAD (80 atoms): 1,316 s on 16 vCPUs (AMD EPYC).", "rev-vdW-DF2 search for a saddle and its ends in our DFT code, with the learned potential PET-MAD choosing the steps, 2 runs (80 atoms): 277 to 563 s each on 16 vCPUs (AMD EPYC).", "rev-vdW-DF2 relaxation of a slab in our DFT code (64 atoms): 17 s on 16 vCPUs (AMD EPYC).", "rev-vdW-DF2 single point on a slab in our DFT code, with a search for lower electronic states, 3 runs (64 to 80 atoms): 14 to 180 s each on 16 vCPUs (AMD EPYC).", "r²SCAN+rVV10 single point on a slab in our DFT code, with a search for lower electronic states, 2 runs (64 to 80 atoms): 59 to 100 s each on 16 vCPUs (AMD EPYC).", "optB88-vdW single point on a slab in our DFT code, with a search for lower electronic states, 2 runs (64 to 80 atoms): 23 to 94 s each on 16 vCPUs (AMD EPYC, Intel Xeon).", "RPBE single point on a slab in our DFT code, with a search for lower electronic states, 2 runs (64 to 80 atoms): 12 to 23 s each on 16 vCPUs (AMD EPYC).", "searches for saddles and their ends with a learned potential, and not DFT (80 atoms): 36 s on one shared H100.", "rev-vdW-DF2 force constants of an adsorbate by finite differences in our DFT code, 3 runs (80 atoms): 403 to 628 s each on 16 vCPUs (AMD EPYC, Intel Xeon)."]}